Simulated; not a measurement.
{"material": "amorphous Sb₁₆Sn₉Se₇₅", "nominal_atomic_percent": {"Sb": 16.0, "Se": 75.0, "Sn": 9.0}, "how_its_cells_were_made": "A learned potential (a NEP) cooled 6 melts of about 100 atoms (starting temperature 1200 K) at 0.7 K/ps, under 0.3 GPa, and another, PET-MAD, annealed them. VASP, in r²SCAN+rVV10 without spin, then relaxed each glass's atoms and volume at 0 K. The melts were cooled under a load, which was chosen to bring six trial glasses near their measured densities. So fast a quench leaves more disorder than a real glass has, and the composition may really crystallise or unmix.", "cells": 6, "density": {"method": "The volume that VASP's r²SCAN+rVV10 gave after the learned potential's quench.", "known_error": "It was about 4% under the measured density in 32 chalcogenide glasses and films.", "g_per_cm3": 4.87}, "thermal_conductivity": {"method": "Calculated by the harmonic theory of Allen and Feldman, in r²SCAN+rVV10 without spin, by our plane-wave PAW DFT code. That relaxed each cell's atoms again at its volume, to 0.003 eV/Å, and found its force constants by perturbation theory, at 300 eV and Γ. They were interpolated to 4×4×4 wavevectors, with the long-ranged forces of the Born charges. Those forces are left out in cell 2, where the filled and empty levels at that k-point, which may be a defect's, lie within 0.5 eV, and the levels there are smeared by 0.05 eV. A mode's diffusivity sums its couplings to the others by the heat flux, and we gave that sum's delta function a Gaussian's standard deviation of 0.33 to 0.35 meV, which is four spacings of the lower half of the modes. The modes have Bose–Einstein statistics, and the structure is frozen at every temperature. Anharmonicity, the long free paths of sound waves, any electrons' heat and a film's interfaces are left out.", "known_error": "It usually reads low, and it failed its check on changes. For about 35 chalcogenide glasses and films at room temperature, it gave a median of about 0.75 of the measured value, and 0.6 to 1.15 for eight in ten. Most bulk selenides read about 0.7, as did Ge₂Sb₂Te₅, the best-measured film, while one laboratory's films and two Te-rich glasses mostly read high. It followed the changes among bulk Ge–Ga–Se glasses, but among like tellurides it did worse than assuming none. Other temperatures are unchecked, and many such glasses soften or crystallise below 600 K.", "numerical_tests": "In tests on about ten chalcogenide cells, another k-point moved the value at 300 K by up to 4%, and the recommended 500 eV by about 1% at most. Leaving out the Born charges' forces lowered it by 2 to 6%. VASP's force constants, with our own sum, gave 7% more in one cell. Twice the atoms moved GeSe₂'s by −1 ± 3%.", "cautions": ["Some of these results are doubtful; see the notes after them."], "at_300_k_w_per_m_k": 0.146, "its_standard_error_over_the_cells": 0.007, "by_cell_at_300_k_w_per_m_k": {"1": 0.137, "2": 0.142, "3": 0.137, "4": 0.142, "5": 0.137, "6": 0.178}, "thermal_diffusivity_at_300_k_mm2_per_s": 0.111, "by_temperature_w_per_m_k": {"100 K": 0.133, "150 K": 0.14, "200 K": 0.143, "250 K": 0.145, "300 K": 0.146, "400 K": 0.147, "500 K": 0.147, "600 K": 0.147}, "notes_on_the_results": {"cautions": ["In cells 1 and 3, some interpolated modes away from Γ are imaginary, and are left out."]}}, "minimum_thermal_conductivity": {"method": "Cahill and Pohl's formula, for comparison, with the speeds of sound from Voigt's averages of VASP's r²SCAN+rVV10 elastic constants. For those a learned potential proposed how the ions follow a strain.", "known_error": "It reads high. For about 35 chalcogenides, the value at 300 K was a median 1.3 times the measured one, and 1.1 to 2.1 for eight in ten. Such cells' Young's moduli average about 14% under the measured ones, so the speeds are probably a little low.", "longitudinal_and_transverse_speeds_km_per_s": [2.18, 1.18], "at_300_k_w_per_m_k": 0.26, "at_high_temperature_w_per_m_k": 0.26}, "thermodynamics": {"method": "Our harmonic sums over the same r²SCAN+rVV10 modes of our DFT code, at constant volume.", "known_error": "They weren't checked against measurements. They leave out anharmonicity, expansion, the glass transition and the configurational entropy.", "heat_capacity_j_per_g_k": {"100 K": 0.209, "150 K": 0.241, "200 K": 0.256, "250 K": 0.264, "300 K": 0.268, "400 K": 0.273, "500 K": 0.275, "600 K": 0.276}, "vibrational_entropy_at_300_k_j_per_k_and_mole_of_atoms": 44.5, "zero_point_energy_mev_per_atom": 23.0}, "vibrations": {"method": "Our sums over the same harmonic r²SCAN+rVV10 modes and Allen–Feldman diffusivities of our DFT code, with the cells pooled. A participation ratio is 1 where all atoms share a mode's energy equally.", "known_error": "They weren't checked against measurements. In four cells of various glasses, VASP's wavenumbers agreed within about 5 cm⁻¹ (root mean square). So small a cell describes the lowest band poorly, and overstates a localised mode's participation ratio.", "columns": ["per cent of the modes", "their mean diffusivity in mm²/s", "per cent of the conductivity at 300 K", "their mean participation ratio at Γ", "per cent of the infrared intensity at Γ, by the Born charges of cells 1, 3, 4, 5 and 6"], "by_wavenumber_per_cm": {"0 to 20": [3.0, 0.423, 11.8, 0.38, 0.3], "20 to 40": [10.4, 0.254, 24.7, 0.48, 2.0], "40 to 60": [12.6, 0.183, 21.4, 0.47, 4.5], "60 to 80": [12.2, 0.138, 15.6, 0.45, 6.1], "80 to 100": [10.3, 0.103, 9.8, 0.39, 7.6], "100 to 120": [8.1, 0.07, 5.2, 0.28, 7.7], "120 to 140": [4.8, 0.037, 1.6, 0.14, 4.8], "140 to 160": [3.1, 0.044, 1.2, 0.12, 8.7], "160 to 180": [5.6, 0.039, 1.9, 0.15, 16.6], "180 to 200": [6.8, 0.044, 2.6, 0.17, 16.2], "200 to 220": [7.5, 0.035, 2.3, 0.17, 12.5], "220 to 240": [6.3, 0.022, 1.2, 0.13, 6.9], "240 to 260": [5.8, 0.012, 0.6, 0.09, 4.7], "260 to 280": [2.9, 0.005, 0.1, 0.05, 1.1], "280 to 300": [0.4, 0.0, 0.0, 0.03, 0.1], "320 to 340": [0.1, 0.0, 0.0, 0.02, 0.1]}}, "run_times": ["r²SCAN+rVV10 relaxation, perturbation theory with a field and Allen–Feldman sums in our DFT code, 5 runs (100 atoms): 1,111 to 1,339 s each on 16 vCPUs (AMD EPYC).", "r²SCAN+rVV10 relaxation, perturbation theory and Allen–Feldman sums in our DFT code (100 atoms): 1,083 s on 16 vCPUs (AMD EPYC)."]}